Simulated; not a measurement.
{"material": "amorphous SiO₂/largely crystalline HfO₂ with an oxide layer of 50% Nd and 50% W", "family": "dipole layers between amorphous silica and largely crystalline hafnia", "design": {"dopant": "W", "codopant": "Nd", "share": 50}, "added_cations_1e14_per_cm2": {"Nd": 3.63, "W": 3.63}, "method": "Learned potentials made this structure. NEP89 quenched the two films, and PET-MAD relaxed them, and then, with every mass set to 25 u, melted the middle of the stack at 5000 K, held it at 3200 K for 4.5 ps, cooled it to 1400 K in 9 ps and then to 100 K, and relaxed it. r²SCAN in our DFT code at 500 eV (PAW, Γ point, dipole correction) then relaxed it for up to 12 steps, towards 0.12 eV/Å. Atoms tagged 0 stayed where the potentials put them, and those tagged 2 moved as one body. The undoped stacks' and crystalline oxides' values were calculated beforehand in our DFT code, with the same PAW files. A threshold shift is the vacuum step of a blank, which is the same stack with a layer of HfO₂, less this stack's. The learned potential is poor for open 4f shells, so it melted La in place of Nd, and only the DFT relaxation tells the two apart. There Nd is trivalent, with its 4f electrons held in the core, so their levels are left out of the gap.", "check_against_measurements": "This method missed its check: for six elements, differences between mean shifts were 0.32 V off, where 0.25 was allowed and predicting no change gives 0.44. That supports a large change's direction, and not its size. The other quantities are unchecked. No measured shift was compared for Nd. No measured shift was compared for W.", "limits": "There is no silicon channel, gate metal or fixed charge, and the layer was put at the interface by hand. The potentials have no explicit long-range electrostatics. PET-MAD's energies favour large dipoles more than r²SCAN's do, so it probably exaggerates differences between layers. The slab's free faces can set its gap. The melt's height is fixed by an assumed volume for each oxide, which the added thickness mostly repeats.", "note": "This is one small glass. Its step scatters from glass to glass by 0.6 to 1.2 V, depending on the layer, so only the mean of many is a prediction. A state's shares are as our DFT code divides it among the atoms, and another division would give other shares.", "caution": "Some of these results are doubtful; see the notes after them.", "zero_of_the_shifts": "The blank only adds HfO₂ to HfO₂, which should shift nothing, yet its vacuum step lies 0.26 ± 0.05 V from that of the stack with no layer, for an unknown cause. So the zero of these shifts is unsure by about that much, and those from the blank were mostly more negative than the measured ones.", "threshold_shift_of_all_cells_V": {"mean": -0.322, "standard_error": 0.081, "cells": 128, "mean_from_the_stack_with_no_layer": -0.058}, "r2SCAN": {"vacuum_step_hafnia_less_silica_eV": 0.207, "slab_gap_eV": 3.161, "highest_filled_state_shares": {"O": 0.95, "Si": 0.0, "Hf": 0.05, "W": 0.0, "Nd": 0.0}, "lowest_empty_state_shares": {"O": 0.4, "Si": 0.01, "Hf": 0.04, "W": 0.54, "Nd": 0.01}, "threshold_shift_V": -1.003, "largest_force_left_eV_per_angstrom": 0.42, "dopants": {"Nd": {"effective_coordination_number": 5.26, "oxygen_bond_angstrom": 2.371, "share_of_its_oxygens_on_Si": 0.2, "share_of_its_oxygens_on_Hf": 0.6}, "W": {"effective_coordination_number": 4.39, "oxygen_bond_angstrom": 1.819, "share_of_its_oxygens_on_Si": 0.17, "share_of_its_oxygens_on_Hf": 0.5}}, "Si_O_Si_bridges": 44, "oxygens_on_one_Si": 7, "O_O_bonds": 0}, "structure_from_the_learned_potentials": {"cell_angstrom": [10.5, 10.5, 30.0], "elements": "O Si O O Si O O O Si O O O Si Si O O Si O O Si Si Si O O O O O O O Si Si O O Si O Si Si O Si O O O O O O O Si O O Si O Si O Si O Si O O O Si O O O Si O O Si Si O O O O O O Hf O O Hf O Hf O Hf O O Hf O O O O O O Hf O O Hf Hf O O Hf O Hf O O O O O O Hf Hf Hf O Hf O Hf Hf O Hf O O O O Hf O O O Hf Hf O O Hf O O O Hf O O Hf O O O Hf O O O W W Nd O O W O O Nd O O O O O O Nd O Nd O O O O O W O O", "tags": "11101001111001111000000001101101110011010000100011111010011010010000101122212222121121212211212111112211211111222112112211221221122212111222122111111111111111111111111111", "positions_angstrom": [[9.655, 8.251, 13.798], [9.354, 0.429, 11.212], [5.901, 6.075, 9.154], [5.727, 4.44, 7.277], [3.513, 8.322, 10.972], [9.86, 3.636, 5.877], [4.069, 10.345, 7.616], [7.308, 7.759, 10.244], [0.074, 8.725, 15.025], [6.879, 3.809, 9.65], [8.158, 6.175, 14.466], [3.89, 1.062, 5.273], [5.192, 7.603, 6.061], [6.15, 0.857, 10.791], [0.663, 5.399, 10.251], [3.212, 5.778, 9.157], [1.674, 6.318, 9.382], [2.062, 2.992, 5.626], [9.553, 6.292, 6.035], [6.739, 4.906, 8.434], [4.602, 10.347, 6.07], [10.162, 10.208, 6.503], [0.714, 2.523, 7.813], [4.682, 3.587, 5.189], [3.867, 2.398, 7.532], [8.658, 4.8, 16.718], [2.444, 1.736, 12.389], [0.279, 1.008, 5.706], [8.92, 2.405, 8.799], [8.378, 8.577, 9.341], [3.622, 2.554, 5.912], [2.093, 7.568, 10.497], [4.927, 1.438, 11.698], [6.377, 8.245, 11.52], [6.201, 0.14, 6.238], [4.479, 6.776, 8.905], [8.665, 7.099, 13.234], [0.016, 1.269, 10.401], [4.22, 1.172, 8.558], [3.149, 1.217, 9.777], [7.399, 4.626, 5.301], [4.439, 8.884, 5.363], [8.222, 4.952, 7.748], [5.248, 6.187, 5.266], [5.705, 1.129, 9.256], [1.017, 6.368, 7.742], [5.783, 4.693, 5.684], [9.318, 7.638, 8.371], [9.427, 6.238, 12.094], [10.297, 4.929, 11.594], [3.189, 9.796, 11.522], [3.334, 0.922, 11.384], [9.36, 2.066, 19.348], [8.778, 4.847, 6.201], [6.377, 9.866, 11.306], [7.301, 9.563, 6.741], [8.658, 9.953, 5.962], [0.624, 4.195, 12.732], [4.823, 7.765, 11.907], [10.303, 7.266, 7.126], [7.734, 1.536, 10.898], [10.142, 0.188, 8.057], [4.367, 7.405, 7.432], [8.196, 3.015, 10.089], [7.586, 9.566, 8.343], [0.325, 8.695, 6.473], [10.347, 1.604, 8.824], [0.586, 2.57, 6.198], [9.147, 3.853, 11.046], [6.732, 8.081, 6.338], [9.14, 9.537, 10.443], [4.393, 8.229, 9.625], [8.757, 9.458, 22.797], [5.258, 6.735, 22.996], [1.758, 8.209, 24.382], [3.769, 4.28, 16.033], [3.499, 1.814, 24.805], [0.004, 0.373, 23.275], [5.251, 4.206, 22.799], [0.004, 5.622, 23.282], [7.499, 8.158, 20.238], [5.26, 8.208, 24.386], [3.712, 5.387, 21.099], [7.039, 2.899, 20.835], [7.005, 0.371, 23.283], [2.785, 4.759, 18.477], [7.003, 1.811, 24.811], [7.171, 0.284, 21.173], [0.008, 9.504, 24.749], [1.755, 6.735, 22.994], [4.626, 1.762, 15.067], [8.303, 3.038, 17.844], [1.754, 1.485, 22.99], [2.912, 6.917, 16.846], [8.752, 2.958, 24.386], [1.851, 5.177, 20.238], [5.179, 7.249, 18.474], [6.781, 1.798, 18.317], [4.575, 5.59, 17.496], [5.626, 4.474, 18.713], [1.752, 2.957, 24.383], [7.011, 9.505, 24.759], [10.442, 0.166, 21.258], [4.376, 2.493, 20.363], [3.507, 7.065, 24.805], [6.655, 3.155, 16.268], [2.503, 7.615, 20.27], [5.483, 4.262, 20.644], [5.862, 1.167, 19.95], [2.019, 3.724, 16.784], [0.004, 1.81, 24.807], [3.505, 5.622, 23.28], [8.756, 6.735, 22.995], [1.492, 9.246, 20.705], [2.568, 1.685, 19.587], [8.754, 1.488, 22.993], [0.065, 0.528, 17.578], [10.133, 8.116, 20.522], [3.51, 9.507, 24.757], [0.009, 7.062, 24.81], [1.337, 0.042, 19.176], [8.81, 9.736, 20.486], [5.263, 9.456, 22.8], [5.255, 1.484, 22.997], [6.992, 5.671, 21.147], [8.758, 8.209, 24.383], [7.004, 5.62, 23.284], [1.521, 3.205, 20.308], [3.199, 0.108, 20.973], [3.504, 0.371, 23.28], [6.995, 4.253, 24.76], [1.761, 9.456, 22.796], [10.33, 5.322, 21.133], [5.252, 2.959, 24.385], [5.81, 4.477, 13.793], [9.045, 9.997, 18.469], [8.748, 6.558, 20.169], [8.746, 4.208, 22.802], [7.009, 7.061, 24.811], [1.752, 4.206, 22.8], [9.014, 3.345, 20.818], [10.497, 4.253, 24.756], [3.5, 4.256, 24.757], [0.644, 5.047, 16.203], [2.903, 8.483, 16.026], [7.078, 4.691, 14.973], [3.501, 3.321, 13.741], [8.609, 4.532, 19.319], [5.526, 9.862, 19.202], [5.492, 1.655, 16.61], [9.497, 0.548, 12.747], [1.79, 2.721, 15.058], [4.866, 8.077, 20.599], [1.66, 8.452, 14.603], [6.148, 5.799, 16.196], [2.153, 9.723, 16.996], [1.53, 2.085, 17.812], [4.574, 8.837, 15.701], [10.356, 10.182, 15.657], [6.783, 8.655, 17.652], [7.299, 7.828, 12.763], [10.262, 2.314, 14.108], [10.27, 7.628, 16.238], [9.552, 2.07, 16.654], [4.198, 1.536, 17.883], [6.361, 0.166, 16.34], [8.308, 3.538, 14.304], [9.926, 6.071, 17.165], [0.361, 5.931, 18.672], [8.538, 6.969, 18.147]]}, "structure_after_r2SCAN": {"cell_angstrom": [10.5, 10.5, 30.0], "elements": "O Si O O Si O O O Si O O O Si Si O O Si O O Si Si Si O O O O O O O Si Si O O Si O Si Si O Si O O O O O O O Si O O Si O Si O Si O Si O O O Si O O O Si O O Si Si O O O O O O Hf O O Hf O Hf O Hf O O Hf O O O O O O Hf O O Hf Hf O O Hf O Hf O O O O O O Hf Hf Hf O Hf O Hf Hf O Hf O O O O Hf O O O Hf Hf O O Hf O O O Hf O O Hf O O O Hf O O O W W Nd O O W O O Nd O O O O O O Nd O Nd O O O O O W O O", "tags": "11101001111001111000000001101101110011010000100011111010011010010000101122212222121121212211212111112211211111222112112211221221122212111222122111111111111111111111111111", "positions_angstrom": [[9.654, 8.182, 13.838], [9.477, 0.379, 11.233], [5.909, 6.084, 9.141], [5.727, 4.44, 7.277], [3.518, 8.29, 10.967], [9.86, 3.636, 5.877], [4.069, 10.345, 7.616], [7.302, 7.765, 10.231], [0.26, 8.477, 14.98], [6.852, 3.78, 9.616], [8.365, 5.898, 14.231], [3.89, 1.062, 5.273], [5.192, 7.603, 6.061], [6.166, 0.825, 10.808], [0.697, 5.309, 10.174], [3.231, 5.756, 9.125], [1.688, 6.281, 9.371], [2.062, 2.992, 5.626], [9.553, 6.292, 6.035], [6.739, 4.906, 8.434], [4.602, 10.347, 6.07], [10.162, 10.208, 6.503], [0.714, 2.523, 7.813], [4.682, 3.587, 5.189], [3.867, 2.398, 7.532], [9.09, 4.499, 16.532], [2.468, 1.713, 12.4], [0.279, 1.008, 5.706], [8.904, 2.366, 8.808], [8.38, 8.576, 9.347], [3.622, 2.554, 5.912], [2.104, 7.514, 10.493], [4.92, 1.405, 11.697], [6.398, 8.212, 11.549], [6.201, 0.14, 6.238], [4.479, 6.776, 8.905], [8.749, 7.028, 13.156], [0.072, 1.265, 10.384], [4.22, 1.172, 8.558], [3.14, 1.198, 9.765], [7.399, 4.626, 5.301], [4.439, 8.884, 5.363], [8.222, 4.952, 7.748], [5.248, 6.187, 5.266], [5.696, 1.098, 9.27], [1.017, 6.368, 7.742], [5.783, 4.693, 5.684], [9.318, 7.638, 8.371], [9.536, 6.319, 11.921], [10.303, 4.913, 11.527], [3.181, 9.764, 11.498], [3.317, 0.888, 11.373], [9.945, 1.697, 19.134], [8.778, 4.847, 6.201], [6.386, 9.839, 11.336], [7.301, 9.563, 6.741], [8.658, 9.953, 5.962], [0.621, 4.158, 12.637], [4.834, 7.704, 11.854], [10.303, 7.266, 7.126], [7.713, 1.538, 10.92], [10.142, 0.188, 8.057], [4.367, 7.405, 7.432], [8.164, 2.988, 10.093], [7.586, 9.566, 8.343], [0.325, 8.695, 6.473], [10.347, 1.604, 8.824], [0.586, 2.57, 6.198], [9.108, 3.886, 10.985], [6.732, 8.081, 6.338], [9.167, 9.529, 10.431], [4.362, 8.238, 9.596], [9.267, 8.929, 22.713], [5.767, 6.206, 22.912], [2.268, 7.68, 24.298], [4.273, 3.85, 16.005], [4.009, 1.284, 24.722], [0.514, -0.156, 23.192], [5.76, 3.677, 22.715], [0.514, 5.093, 23.199], [7.956, 7.714, 20.179], [5.769, 7.679, 24.302], [4.227, 4.952, 21.005], [7.595, 2.478, 20.649], [7.515, -0.158, 23.199], [3.201, 4.694, 18.289], [7.513, 1.282, 24.727], [7.706, -0.152, 21.112], [0.517, 8.975, 24.665], [2.265, 6.206, 22.91], [5.18, 1.311, 14.965], [8.763, 2.733, 17.644], [2.264, 0.956, 22.906], [3.788, 6.783, 16.251], [9.261, 2.429, 24.303], [2.373, 4.907, 20.092], [5.69, 6.926, 18.421], [7.34, 1.352, 18.138], [5.04, 5.347, 17.386], [6.014, 4.118, 18.622], [2.262, 2.428, 24.299], [7.52, 8.976, 24.675], [10.969, -0.294, 21.154], [4.942, 2.011, 20.269], [4.017, 6.536, 24.722], [7.124, 2.758, 16.144], [2.967, 7.134, 20.16], [5.965, 3.85, 20.538], [6.486, 0.799, 19.865], [2.503, 3.392, 16.748], [0.514, 1.281, 24.723], [4.015, 5.093, 23.197], [9.266, 6.206, 22.911], [1.995, 8.814, 20.599], [3.142, 1.233, 19.441], [9.264, 0.959, 22.91], [0.448, 0.3, 17.614], [10.62, 7.643, 20.492], [4.019, 8.978, 24.673], [0.518, 6.533, 24.726], [1.849, -0.411, 19.022], [9.31, 9.247, 20.49], [5.772, 8.926, 22.717], [5.765, 0.955, 22.913], [7.548, 5.157, 21.058], [9.268, 7.68, 24.3], [7.514, 5.091, 23.2], [2.242, 2.859, 20.077], [3.713, -0.458, 20.882], [4.014, -0.158, 23.196], [7.505, 3.724, 24.676], [2.271, 8.927, 22.712], [10.822, 4.793, 21.024], [5.761, 2.43, 24.301], [6.17, 4.096, 13.69], [9.462, 9.609, 18.49], [9.248, 6.111, 20.085], [9.256, 3.678, 22.718], [7.519, 6.532, 24.727], [2.262, 3.677, 22.716], [9.558, 2.957, 20.66], [11.007, 3.724, 24.672], [4.01, 3.727, 24.673], [1.133, 4.766, 16.221], [3.294, 8.321, 15.469], [7.467, 4.353, 14.847], [4.098, 2.888, 13.842], [9.12, 4.132, 19.148], [6.041, 9.502, 19.187], [6.019, 1.175, 16.528], [9.684, 0.528, 12.745], [2.21, 2.539, 14.989], [5.304, 7.758, 20.51], [1.749, 8.181, 14.344], [6.608, 5.439, 16.104], [2.768, 9.507, 16.616], [2.083, 1.699, 17.712], [4.621, 9.003, 14.619], [10.642, 9.854, 15.768], [7.393, 8.319, 17.778], [7.336, 7.726, 12.749], [10.758, 2.266, 13.91], [10.557, 7.27, 16.1], [10.094, 1.861, 16.506], [4.714, 1.15, 17.778], [6.757, -0.393, 16.295], [8.718, 3.27, 14.143], [10.343, 5.748, 17.085], [0.746, 5.682, 18.638], [8.931, 6.562, 18.094]]}, "notes_on_the_results": {"known_limit": "Where our DFT code holds a lanthanide's 4f shell in the core, it uses pslibrary's PAW files with an added f projector. That projector was set by agreement with VASP, so a repeat in VASP isn't wholly independent. "}, "run_times": ["melt and quench of 2 cells with the learned potential PET-MAD, 64 runs (170 atoms): 2,180 to 5,684 s each on 4 vCPUs (AMD EPYC, Intel Xeon).", "r²SCAN relaxation in our DFT code, 128 runs (170 atoms): 143 to 1,262 s each on 16 vCPUs (AMD EPYC, Intel Xeon).", "HSE06 single point in our DFT code, 4 runs (170 atoms): 430 to 771 s each on 16 vCPUs (AMD EPYC, Intel Xeon)."]}